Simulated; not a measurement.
{"formula": "Cu8Zn2Al", "space_group": "C2/m", "property": "relaxed structure and formation energy", "method": {"name": "r²SCAN", "program": "dft", "known_error": "On alloys and other crystals with few anions or none in our tests, it missed measured formation enthalpies by 0.05 eV per atom and volumes by 1.5% on average. Its competing phases and elements may have used any of our builds. Put on one zero, their energies agreed within 0.13 meV per atom in nine of ten, but about one magnetic run in fifty ended in another state."}, "notes": ["The hull is built from a list of measured and predicted phases of these elements, in the same method. Most of those were relaxed by a learned potential and then loosely by DFT, which in a few left the potential's cell as it was.", "In our tests the cohesive energies of 22 transition metals missed by 0.4 eV per atom on average, and a compound carries its elements' errors in proportion.", "The states at the Fermi level are averaged over about 0.1 eV.", "A label such as Cu1 counts that element's sites, in the structure's order.", "The formation energy is relative to fcc Cu, hcp Zn and fcc Al.", "Our list of phases has no other structure of this formula, so none was compared."], "structure": {"cell": {"a": 13.051, "b": 3.648, "c": 5.788, "beta": 106.26}, "sites": [["Cu", "4i", 0.0902, 0, 0.4526], ["Cu", "4i", 0.1809, 0, 0.9127], ["Cu", "4i", 0.3633, 0, 0.8171], ["Cu", "4i", 0.4556, 0, 0.2747], ["Zn", "4i", 0.276, 0, 0.3575], ["Al", "2a", 0, 0, 0]], "relaxed_in": "r²SCAN", "before_relaxation": {"source": "a guess, made by putting other elements into a known structure and scaling its cell", "space_group": "C2/m", "cell": {"a": 12.928, "b": 3.875, "c": 5.992, "beta": 109.29}, "sites": [["Cu", "4i", 0.0974, 0, 0.4552], ["Cu", "4i", 0.1795, 0, 0.9234], ["Cu", "4i", 0.3556, 0, 0.7999], ["Cu", "4i", 0.4543, 0, 0.2708], ["Zn", "4i", 0.2788, 0, 0.3579], ["Al", "2a", 0, 0, 0]]}}, "values": {"formation_energy_eV_per_atom": -0.117, "energy_above_hull_meV_per_atom": 7, "cohesive_energy_eV_per_atom": 3.54, "band_gap_eV": 0.0, "states_at_fermi_level_per_eV_per_atom": 0.27, "unenhanced_sommerfeld_coefficient_mJ_per_K2_per_mol_of_atoms": 0.63, "density_g_per_cm3": 8.36, "volume_Å3_per_atom": 12.02, "magnetic_order": "none", "dimensions_of_bonding": 3, "is_polar": false, "nearest_neighbours_Å": {"Cu–Zn": 2.52, "Cu–Cu": 2.54, "Cu–Al": 2.55}, "neighbours": {"Cu1": "8 Cu at 2.54 to 2.59 Å, 3 Zn (2 at 2.55 and 1 at 2.63 Å) and 1 Al at 2.55 Å [cuboctahedron]", "Cu2": "3 Zn (1 at 2.53 and 2 at 2.57 Å), 1 Al at 2.55 Å and 8 Cu (6 at 2.57 and 2 at 2.59 Å) [cuboctahedron]", "Cu3": "2 Al at 2.56 Å, 7 Cu at 2.56 to 2.59 Å and 3 Zn (2 at 2.57 and 1 at 2.58 Å) [cuboctahedron]", "Cu4": "1 Zn at 2.52 Å, 9 Cu at 2.54 to 2.59 Å and 2 Al at 2.59 Å [cuboctahedron]", "Zn": "10 Cu at 2.52 to 2.63 Å and 2 Zn at 2.67 Å [cuboctahedron]", "Al": "12 Cu (4 at 2.55, 4 at 2.56 and 4 at 2.59 Å) [cuboctahedron]"}, "shortest_distances_of_other_pairs_Å": {"Zn–Al": 3.62, "Al–Al": 3.65}, "lowest_mixture_of_other_formulas": [{"formula": "Cu3Zn", "space_group": "Pm-3m", "share_of_atoms": 0.523, "formation_energy_eV_per_atom": -0.076, "structure_is_by_analogy": true}, {"formula": "Cu10Al3", "space_group": "P6_3/m", "share_of_atoms": 0.394, "formation_energy_eV_per_atom": -0.188, "structure_is_by_analogy": true}, {"formula": "Cu5Zn8", "space_group": "I-43m", "share_of_atoms": 0.083, "formation_energy_eV_per_atom": -0.126, "structure_is_from": "the Materials Project"}], "energy_above_that_mixture_meV_per_atom": 7}, "notes_on_the_results": {"notes": ["DFT reaches this structure both by itself and after a learned potential has taken the relaxation's first steps. No distortion of lower symmetry was looked for, except any that an order of spins or orbitals brings, so the crystal may be unstable against one.", "No lower state came from starting with parallel spins."]}, "run_times": {"relaxation_and_ground_state": ["The learned potential PET-MAD, first guess at the structure, which DFT may not use (11 atoms): 15 s on 4 vCPUs (AMD EPYC).", "r²SCAN single point, 3 runs (11 atoms): from 16 s (64 k-points, spin-polarised) to 19 s (80 k-points, spin-polarised) on 4 vCPUs (AMD EPYC), summing to 53 s.", "r²SCAN single point, 3 runs (11 atoms): from 10 s (240 k-points, spin-polarised, light settings) to 17 s (768 k-points) on 16 vCPUs (AMD EPYC), summing to 38 s.", "r²SCAN relaxation, 3 runs (11 atoms): from 8 s (120 k-points, 6 steps) to 26 s (768 k-points, 5 steps) on 16 vCPUs (AMD EPYC), summing to 50 s.", "r²SCAN single point with band energies (11 atoms, 405 k-points, bands at 501 k-points): 19 s on 16 vCPUs (AMD EPYC).", "Together these used 33 vCPU-minutes."]}}